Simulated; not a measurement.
{"formula": "V14MoAu", "space_group": "P4/mmm", "property": "electric field gradients and quadrupole couplings", "method": {"name": "r²SCAN", "program": "dft", "known_error": "These runs use the DFT code's usual PAW data, as the ground state did."}, "notes": ["The gradients are for atoms at rest. Vzz is the tensor's principal value of largest size. A coupling is the size of eQVzz/h, for the isotope's tabulated quadrupole moment Q (Stone, IAEA, INDC(NDS)-0833, 2021). A site's number counts its element's sites in the structure's order.", "Spin–orbit coupling is left out, which can move the gradients at and beside Au. In our tests it moved some heavy elements' by next to nothing, and Bi's in Bi₂Se₃ by over half."], "caution": "Some of these results are doubtful; see the notes after them.", "structure": {"cell": {"a": 6.01, "c": 6.052}, "sites": [["V", "1a", 0, 0, 0], ["V", "1c", 0.5, 0.5, 0], ["V", "2e", 0, 0.5, 0.5], ["V", "2f", 0, 0.5, 0], ["V", "8r", 0.2438, 0.2438, 0.2401], ["Mo", "1b", 0, 0, 0.5], ["Au", "1d", 0.5, 0.5, 0.5]], "relaxed_in": "r²SCAN", "starting_structure": "a guess, made by putting other elements into another crystal's structure, and relaxing or resizing it with learned potentials"}, "values": {"sites": {"V1": {"Vzz_1e21_V_per_m2": 0.69, "asymmetry": 0.18, "isotope": "51V", "quadrupole_coupling_size_MHz": 0.869, "highest_NQR_line_MHz": 0.186}, "V2": {"Vzz_1e21_V_per_m2": 6.85, "asymmetry": 0.01, "isotope": "51V", "quadrupole_coupling_size_MHz": 8.61, "highest_NQR_line_MHz": 1.85}, "V3": {"Vzz_1e21_V_per_m2": 6.41, "asymmetry": 0.02, "isotope": "51V", "quadrupole_coupling_size_MHz": 8.07, "highest_NQR_line_MHz": 1.73}, "V4": {"Vzz_1e21_V_per_m2": -0.89, "asymmetry": 0.25, "isotope": "51V", "quadrupole_coupling_size_MHz": 1.12, "highest_NQR_line_MHz": 0.239}, "V5": {"Vzz_1e21_V_per_m2": 0.94, "asymmetry": 0.33, "isotope": "51V", "quadrupole_coupling_size_MHz": 1.18, "highest_NQR_line_MHz": 0.25}, "Mo": {"Vzz_1e21_V_per_m2": 1.91, "asymmetry": 0.1, "isotope": "95Mo", "quadrupole_coupling_size_MHz": 1.01, "highest_NQR_line_MHz": 0.304}, "Au": {"Vzz_1e21_V_per_m2": 1.94, "asymmetry": 0.67, "Vzz_axis": "along c", "isotope": "197Au", "quadrupole_coupling_size_MHz": 25.6, "highest_NQR_line_MHz": 13.7}}}, "ground_state": {"method": "r²SCAN", "program": "dft", "energy_above_hull_meV_per_atom": 0, "magnetic_order": "antiferromagnetic"}, "notes_on_the_results": {"notes": ["At Au, a coarser mesh of k-points changes the gradient by 7%.", "By Löwdin's projections in the DFT code, Au's d orbitals hold 9.42 electrons, and dxy + dx²−y² − (dxz + dyz)/2 − dz² is 0.00, with z along the axis of Vzz. These counts move charge from anions to cations, so they compare only between sites with like neighbours, and to about 0.03 electron. A positive imbalance makes Vzz more positive, but uneven p orbitals, which aren't counted, often outweigh it.", "The gradient at Au is less sure than the known error says. Those of linear gold(I) were 11 to 38% too small, and those of square-planar gold(III) up to 1.9 mm/s off, most of all where the measured one is near zero.", "At V1, V2, V3, V4, V5 and Mo, a coarser mesh of k-points may change the gradient by up to a quarter, or by 0.04 × 10²¹ V/m² where it is small.", "The gradients are those of the magnetic state, whose order, uneven filling of the orbitals or slight distortion can give a site a gradient or an asymmetry that the structure's symmetry forbids. Where it makes a site's atoms differ, the largest is given. Vzz runs from +0.77 to +0.94 at V5. An NQR line leaves out the hyperfine field of that order, which would split it.", "The remaining notes are on the crystal's structure and ground state.", "Only some starts reach its moments, and DFT often gives such a metal moments that the real one lacks, so this one's may not be real.", "In its magnetic order, a distortion strains the crystal by up to 1.0% and shifts atoms by up to 0.01 Å, which is averaged out in the structure that is given."]}, "run_times": {"this_property": ["r²SCAN single point with electric field gradients (32 atoms, 6×6×6 k-mesh, spin-polarised): 5.6 min on 16 vCPUs (Intel Xeon).", "r²SCAN single point with electric field gradients on a coarser k-mesh as a check (32 atoms, 5×5×5 k-mesh, spin-polarised): 2.9 min on 16 vCPUs (Intel Xeon).", "r²SCAN single point (32 atoms, 8×8×8 k-mesh, spin-polarised): 4.8 min on 16 vCPUs (AMD EPYC).", "Together these used 3.5 vCPU-hours."]}}